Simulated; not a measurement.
{"formula": "Fe3ZnAl4", "space_group": "P4/mmm", "property": "Bader charges", "method": {"name": "r²SCAN, with Bader's analysis of the density", "program": "our DFT code", "known_error": "In our tests on over 100 crystals, our DFT code's and VASP's mean charges of an element differed by 0.01 e in the median, and by about 0.3 e at most, in perchlorates, where our DFT code's match a calculation with all the electrons."}, "notes": ["Sites are numbered by element in the order of the structure's list, and are given only where an element's atoms differ by 0.05 e or more.", "A Bader charge is not an oxidation state: in a salt it's usually smaller, and in an alloy it also counts how the atoms share the space.", "Our own script averages the atoms' charges, and gives any maximum of the density on a bond between two like atoms of a non-metal or metalloid to those atoms.", "Electrons between the atoms, as in an electride, count as an atom's unless the density has a maximum there.", "The remaining notes are on the crystal's structure and ground state.", "r²SCAN puts the magnetic metals Cr, Fe and Co too low in energy beside many of their compounds, so one that has been made can seem unstable, most of all where that element is among its competing phases.", "r²SCAN can give a metal moments that are too large, or that the real one lacks, and can choose the wrong order."], "caution": "The crystal's structure or ground state is in some doubt; see the notes after the results.", "values": {"mean_charges_e": {"Fe": -1.03, "Zn": -0.61, "Al": 0.92}, "charges_of_unlike_sites_e": {"Fe1": -0.74, "Fe2": -1.01, "Fe3": -1.34}, "mean_basin_volumes_Å3": {"Fe": 16.6, "Zn": 15.4, "Al": 10.0}}, "structure": {"cell": {"a": 3.748, "c": 7.483}, "sites": [["Fe", "1a", 0, 0, 0], ["Fe", "1b", 0, 0, 0.5], ["Fe", "1c", 0.5, 0.5, 0], ["Zn", "1d", 0.5, 0.5, 0.5], ["Al", "4i", 0, 0.5, 0.2432]], "relaxed_in": "r²SCAN", "starting_structure": "a calculated one from the Alexandria database"}, "ground_state": {"method": "r²SCAN", "program": "our DFT code", "energy_above_hull_meV_per_atom": 56, "magnetic_order": "ferrimagnetic"}, "notes_on_the_results": {"notes": ["The remaining notes are on the crystal's structure and ground state.", "The crystal's relaxation moved far from the starting structure.", "Against the structure on which the magnetic orders were first compared, the lowest one's relaxation strains the crystal by up to 2.2%."]}, "run_times": {"this_property": ["Our DFT code, r²SCAN single point with Bader charges (8 atoms, 968 k-points, spin-polarised): 67 s on 4 vCPUs (AMD EPYC)."]}}